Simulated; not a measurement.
{"formula": "SbTeCl", "space_group": "P3m1", "property": "one free layer's structure and bands, and the energy to peel it off the crystal", "method": {"name": "r²SCAN+rVV10", "program": "dft", "known_error": "In our tests its exfoliation energies lay within the wide scatter of measurements for three crystals and 35% under the one measurement for a fourth, the gaps of 11 monolayers were on average a fifth narrower than tunnelling spectra give on a substrate (which itself narrows them), and the ionisation energies of three dichalcogenides were within 0.15 eV of the usual values on a substrate, so that with the narrow gaps their affinities came out 0.4 to 0.6 eV too large, while wide-gap BN's ionisation energy was 1.5 eV too small."}, "notes": ["A layer's two faces differ, and the crystal's layers all point one way, so the free layer's energy includes that of the field across it, which the crystal lacks.", "Here k is in the reciprocal vectors of the layer's cell.", "The layer is polar, so its ionisation energies and affinities are for its lower face and then its upper one, by the heights in its structure.", "The layer's values leave out spin–orbit coupling, which can narrow a gap by several tenths of an eV, and move its edges, where they have Sb or Te states.", "The shortest contact between the crystal's layers is Te–Cl.", "The layer was relaxed with about 14 Å of vacuum between its images, keeping its symmetry, and wasn't tested for distortions or unstable vibrations. Its cell is converged to about 0.3% by its stress, with any steps made between relaxations in fixed cells.", "The space group and the ground state are the bulk crystal's, as are the sizes of the errors in the later notes, though their warnings about the method hold for the layer too.", "The remaining notes are on the crystal's structure and ground state.", "The gap in r²SCAN+rVV10 is typically 20 to 30% too narrow, by our tests.", "With spin–orbit coupling a gap in r²SCAN+rVV10 is usually too narrow, so it needn't be nearer the real one than the gap without."], "caution": "Some of these results are doubtful; see the notes after them.", "values": {"exfoliation_energy_meV_per_Å2": 18.5, "exfoliation_energy_meV_per_atom": 92, "layer_band_gap_eV": 1.86, "layer_gap_is_direct": false, "layer_least_direct_gap_eV": 2.27, "layer_valence_top_at": "a point near k = (0.13, 0.1)", "layer_conduction_bottom_at": "Γ", "layer_ionisation_energy_eV": [6.91, 5.68], "layer_electron_affinity_eV": [5.05, 3.82], "layer_step_in_vacuum_level_eV": 1.24, "layer_magnetic_order": "none", "layer_thickness_between_outermost_nuclei_Å": 3.32, "layer_strain_when_freed_percent": 0.0, "layer_spacing_in_the_crystal_Å": 6.27, "shortest_contact_between_layers_Å": 3.74}, "structure": {"free_layer": {"layer_group_in_its_standard_setting": "p3m1", "cell": {"a": 4.148, "b": 4.148, "gamma": 120.0}, "columns": ["element", "x", "y", "height_Å"], "atoms": [["Sb", 0.0, 0.0, -0.07], ["Te", 0.6667, 0.3333, 1.662], ["Cl", 0.3333, 0.6667, -1.662]], "relaxed_in": "r²SCAN+rVV10"}, "bulk_crystal": {"cell": {"a": 4.148, "c": 6.27}, "sites": [["Sb", "1a", 0, 0, 0], ["Te", "1b", "1/3", "2/3", 0.2738], ["Cl", "1c", "2/3", "1/3", 0.7315]], "relaxed_in": "r²SCAN+rVV10", "starting_structure": "a calculated one, made by putting other elements into a structure from the Materials Project or the Crystallography Open Database and relaxing it with the learned potential PET-OMat"}}, "ground_state": {"method": "r²SCAN+rVV10", "program": "dft", "energy_above_hull_meV_per_atom": 4, "magnetic_order": "none"}, "notes_on_the_results": {"notes": ["Where the edges lie is less sure than the gap, since other valleys may come close.", "The layer's gap in HSE06 isn't given, since that is set up only for a layer with a gap of its own whose two faces' vacuum levels differ by under 0.5 eV.", "In the DFT code's r²SCAN+rVV10, with no dipole correction, the layer's gap is 1.59 eV with spin–orbit coupling and 1.86 eV without. Without the dipole correction, the field of the layer's images can move both these results, so neither can be set against the 1.86 eV that it has with that correction.", "The gap with spin–orbit coupling isn't given as a value, since its run lacks a dipole correction."]}, "run_times": {"this_property": ["r²SCAN+rVV10 single point, 8 runs (3 atoms): from 5 s to 10 s (both of those: 180 k-points) on 4 vCPUs (Intel Xeon), summing to 55 s.", "r²SCAN+rVV10 relaxation in a fixed cell, 2 runs (3 atoms, 36 k-points, cell with vacuum): 8 s (5 steps) and 10 s (6 steps) on 4 vCPUs (Intel Xeon).", "r²SCAN+rVV10 single point with band energies, 8 runs (3 atoms, 36 k-points, cell with vacuum): from 9 s (bands at 21 k-points) to 38 s (bands at 61 k-points) on 4 vCPUs (Intel Xeon), summing to 2.5 min.", "r²SCAN+rVV10+SOC single point with band energies (3 atoms, 36 k-points, bands at 13 k-points, cell with vacuum): 19 s on 4 vCPUs (Intel Xeon).", "r²SCAN+rVV10+SOC single point with band energies (3 atoms, 36 k-points, with a search for the band edges over many further k-points, cell with vacuum): 11 s on 16 vCPUs (Intel Xeon).", "Together these used 19 vCPU-minutes."]}}